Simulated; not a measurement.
{"what": "The passage of one In atom through monolayer 1H-MoS₂ with one S vacancy in the upper face, at 4% biaxial tension.", "series": ["Metals through monolayer 1H-MoS₂ with one S vacancy in the upper face, at 4% biaxial tension (the metal changes)", "In through monolayer 1H-MoS₂ with one S vacancy in the upper face, under biaxial tension (the strain changes)"], "method": "Plane-wave PAW DFT in our DFT code, with a smooth cutoff about 450 eV, Gaussian smearing of 0.01 eV, a dipole correction and a search for lower electronic states at each minimum and top. Structures, and every value that names no other method, are from r²SCAN+rVV10 on Γ alone, at its own lattice constant. The values of HSE06+rVV10, rev-vdW-DF2, RPBE are single points at those structures, and not their own minima or saddles. HSE06's rVV10 has our DFT code's own fitted damping. RPBE has no dispersion. Each value under energies includes the change that r²SCAN+rVV10 gave on a Γ-centred 3×3 k-mesh. The periodic cell is neutral, with one guest, and the sheet free-standing, with no substrate, metal film or field. Energies are static, with no zero-point or thermal terms, and with collinear spin and no spin–orbit coupling.", "search": "The learned potential PET-MAD-S 1.6 proposed the structures: it dropped the atom on up to ten spots of each face (or of one, where they're alike) and put it at 16 random places in the sheet, all within 2.5 Å of the defect's middle, and relaxed 11 ways through, of which 3 had their minima relaxed in DFT. The minima and tops given here were then relaxed in r²SCAN+rVV10, with every atom free and the cell fixed, the tops by a climbing elastic band. The atom was also dropped into the widest channel in r²SCAN+rVV10 itself. The path is the lowest over all those hops, which may be joined through copies by symmetry. Hops that looked far lower than the highest weren't climbed. No path was tried on which the atom stays behind in place of one of the sheet's, so a lower route may exist. The landings and the path were chosen on the coarser k-mesh. In choosing the deepest minimum, one more within 0.15 eV of the lowest was also compared on the finer one.", "lab_check": "The barriers are unchecked, as we found no measured one for a metal's passage through a known opening. Against related measurements, mostly on supported sheets or bulk crystals, r²SCAN+rVV10 missed two of our marks. Taking a top under the free atom's energy plus 0.3 eV as passable, it gave 4 of 5 reported outcomes (3 of them inferred with DFT's help), but not the only one that was blocked, Au at bilayer silica. For K on graphene it gave a binding 46% (0.46 eV) stronger, and a height just over 7% lower, than those on graphite, against marks of 25% and 7%. It met our marks on 6 bond lengths in graphene's holes (1.2% off on average; 4 are EXAFS fits of N-doped carbon powders) and on adatoms' sites and magnetism (5 of 6 right, but not Co's site).", "known_errors": "The search can miss a lower path or minimum. A second one, with other random starts and twice the effort, moved 5 of 58 random cases' barriers by over 0.1 eV: one down by 0.4 eV (53%), and four up by 8 to 14%. Another learned potential led DFT to a barrier over 0.1 eV lower in 2 of 27 (by 4 to 5%), and to such a deeper minimum in 1 of 28 (by 7% of its binding). Cells about twice as large moved 10 barriers by 0.05 eV on average (1.5% of their mean, but 45% of the smallest), and their binding energies by up to 7%, though the cases that depend most on the k-mesh weren't among them. In 4 cases VASP, on the same structures, differed by up to 0.02 eV in the barrier (at most 8%) and up to 0.13 eV in the binding energy (29% of that one).", "definitions": "A minimum counts if the guest has pulled none of the sheet's atoms from its place and lies within 3.3 Å of the defect's axis, or else only where no other was found. A landing is the lowest such one that an atom dropped from that side relaxed into, which can lie within the sheet, or at which the proposed paths stopped at over 2.1 Å from the middle on that side, if the way from there has the same top. A barrier is the path's top over that landing, so it leaves out the energy to get away again afterwards. The binding energy is the free atom's and the empty sheet's, less that of the deepest minimum that counts, which needn't lie on the path. A height is over the sheet's middle plane, as that lies about the atom. The solid metal is tetragonal In.", "empty_sheet": {"cell": "Mo27S53", "unstrained_lattice_constant_A": 3.172, "faces_are_alike": false, "widest_straight_channel_radius_to_the_nuclei_A": 1.86, "cell_moment_muB": {"r²SCAN+rVV10": 0.0, "HSE06+rVV10": 0.0, "rev-vdW-DF2": 0.0, "RPBE": 0.0}, "highest_filled_and_lowest_empty_level_from_the_upper_vacuum_eV": {"r²SCAN+rVV10": [-5.86, -5.12], "HSE06+rVV10": [-6.14, -5.01]}, "about": "This is the lowest form that was found from starts near the plain cut. One whose atoms have hopped to other sites could be lower.", "largest_move_as_the_opening_relaxed_A": 0.09}, "free_atom_moment_muB": {"r²SCAN+rVV10": 1.0, "HSE06+rVV10": 1.0, "rev-vdW-DF2": 1.0, "RPBE": 1.0}, "outcome": "In r²SCAN+rVV10 the cell's moment is 3 μB at the upper landing and 1 at the top, so the barrier assumes that the spin changes freely on the way.", "energies": {"barrier_from_above_eV": {"r²SCAN+rVV10": 4.56, "HSE06+rVV10": 4.12, "rev-vdW-DF2": 4.45, "RPBE": 4.55}, "barrier_from_below_eV": {"r²SCAN+rVV10": 4.21, "HSE06+rVV10": 3.74, "rev-vdW-DF2": 4.28, "RPBE": 4.5}, "binding_energy_eV": {"r²SCAN+rVV10": 2.95, "HSE06+rVV10": 3.36, "rev-vdW-DF2": 2.44, "RPBE": 1.78}, "top_over_the_free_atom_eV": {"r²SCAN+rVV10": 1.6, "HSE06+rVV10": 0.77, "rev-vdW-DF2": 2.02, "RPBE": 2.77}, "deepest_minimum_over_the_solid_metal_eV": {"r²SCAN+rVV10": -0.31}, "top_over_the_solid_metal_eV": {"r²SCAN+rVV10": 4.25}, "deepest_minimum_over_an_adatom_on_the_perfect_sheet_eV": {"r²SCAN+rVV10": -0.93, "HSE06+rVV10": -1.16, "rev-vdW-DF2": -0.57, "RPBE": -0.51}, "top_over_an_adatom_on_the_perfect_sheet_eV": {"r²SCAN+rVV10": 3.63, "HSE06+rVV10": 2.96, "rev-vdW-DF2": 3.88, "RPBE": 4.04}}, "agreement": {"barrier_from_above": "The 4 functionals span 0.44 eV (10% of r²SCAN+rVV10's value), and agree on the sign.", "binding_energy": "The 4 functionals span 1.58 eV (54% of r²SCAN+rVV10's value), and agree on the sign.", "top_over_the_free_atom": "The 4 functionals span 2.00 eV (125% of r²SCAN+rVV10's value), and agree on the sign."}, "rates": {"about": "log₁₀ of the passages a second of an atom at the upper landing, by Arrhenius's law with an assumed, and not calculated, attempt frequency of 10¹³ per second. It leaves out getting away on the far side, and the atom's leaving by easier ways.", "at_100_C": {"r²SCAN+rVV10": -48.6, "HSE06+rVV10": -42.6, "rev-vdW-DF2": -47.1, "RPBE": -48.5, "spread_in_decades": 5.9}, "at_400_C": {"r²SCAN+rVV10": -21.1, "HSE06+rVV10": -17.8, "rev-vdW-DF2": -20.3, "RPBE": -21.1, "spread_in_decades": 3.3}}, "landing_from_above": {"height_A": 2.18, "nearest_neighbours_A": {"Mo": [3.02, 3.02, 3.02]}, "guest_hirshfeld_moment_muB": 0.7, "guest_bader_charge_e": 0.49, "largest_move_of_a_sheet_atom_A": 0.1, "cell_moment_muB": {"r²SCAN+rVV10": 3.0, "HSE06+rVV10": 3.0, "rev-vdW-DF2": 3.0, "RPBE": 3.0}, "highest_filled_and_lowest_empty_level_from_the_upper_vacuum_eV": {"r²SCAN+rVV10": [-5.7, -4.92], "HSE06+rVV10": [-5.99, -4.76]}}, "landing_from_below": {"height_A": -3.6, "nearest_neighbours_A": {"S": [2.83, 2.89, 2.92], "Mo": [3.56]}, "guest_hirshfeld_moment_muB": 0.0, "guest_bader_charge_e": 0.72, "largest_move_of_a_sheet_atom_A": 0.12, "cell_moment_muB": {"r²SCAN+rVV10": 1.0, "HSE06+rVV10": 1.0, "rev-vdW-DF2": 1.0, "RPBE": 1.0}, "highest_filled_and_lowest_empty_level_from_the_upper_vacuum_eV": {"r²SCAN+rVV10": [-5.72, -5.06], "HSE06+rVV10": [-6.2, -4.97]}}, "top_of_the_path": {"height_A": -2.24, "nearest_neighbours_A": {"S": [2.41], "Mo": [2.69]}, "guest_hirshfeld_moment_muB": 0.15, "guest_bader_charge_e": 0.77, "sheet_bonds_opened": ["Mo–S from 2.39 to 4.41 Å"], "sheet_bonds_made": ["Mo–S from 4.10 to 2.52 Å"], "largest_move_of_a_sheet_atom_A": 1.38, "cell_moment_muB": {"r²SCAN+rVV10": 1.0, "HSE06+rVV10": 1.0, "rev-vdW-DF2": 1.0, "RPBE": 1.0}, "highest_filled_and_lowest_empty_level_from_the_upper_vacuum_eV": {"r²SCAN+rVV10": [-5.75, -5.46], "HSE06+rVV10": [-6.08, -5.29]}, "energy_of_bending_the_sheet_alone_eV": 4.34}, "path": {"about": "From above to below, in r²SCAN+rVV10, without the finer mesh. Energies count from the landing from above, and the images' include the smearing's entropy.", "steps": [{"minimum_eV": 0.0, "height_A": 2.18, "nearest_neighbours_A": {"Mo": [3.02, 3.02, 3.02]}}, {"hop": "climbed", "top_eV": 4.5, "images_height_A": [2.18, 2.06, 1.75, 1.33, 0.38, -0.95, -2.24, -3.39, -3.6], "images_eV": [0.0, 1.03, 1.77, 2.61, 2.94, 3.92, 4.5, 1.68, 0.34], "images_cell_moment_muB": [3.0, 1.0, 1.0, 1.0, 1.0, 1.0, 1.0, 1.0, 1.0]}, {"minimum_eV": 0.34, "height_A": -3.6, "nearest_neighbours_A": {"S": [2.83, 2.89, 2.92], "Mo": [3.56]}}], "crosses_this_far_from_the_axis_A": 0.9, "higher_paths_tops_eV": [4.64, 5.03]}, "structures": {"about": "Cartesian positions in Å, from r²SCAN+rVV10, of the guest and of 24 of the sheet's atoms about its way.", "cell": [[14.847, 8.572, 0.0], [-14.847, 8.572, 0.0], [0.0, 0.0, 17.0]], "empty": ["Mo 3.27 -1.89 -0.02", "Mo 1.63 0.94 -0.04", "S 3.23 0.00 1.50", "S 3.29 0.02 -1.54", "Mo 4.94 0.95 0.00", "Mo -1.63 0.94 -0.04", "S 0.00 0.00 -1.51", "S -1.61 2.80 1.50", "S -1.66 2.84 -1.54", "Mo 0.00 3.77 -0.02", "S 1.61 2.80 1.50", "S 1.66 2.84 -1.54", "Mo 3.30 3.80 0.00", "S 4.94 2.86 1.53", "S 4.95 2.86 -1.51", "Mo -3.27 -1.89 -0.02", "S -1.62 -2.80 1.50", "S -1.62 -2.86 -1.54", "Mo 1.64 -4.75 0.00", "Mo 0.00 -1.89 -0.04", "S 1.62 -2.80 1.50", "S 1.62 -2.86 -1.54", "S -3.23 0.00 1.50", "S -3.29 0.02 -1.54"], "landing_from_above": ["In 0.00 0.00 2.23", "Mo 3.30 -1.90 0.00", "Mo 1.72 0.99 -0.06", "S 3.29 0.00 1.51", "S 3.33 -0.01 -1.55", "Mo 4.96 0.95 0.00", "Mo -1.72 0.99 -0.06", "S 0.00 0.00 -1.44", "S -1.65 2.85 1.51", "S -1.66 2.89 -1.55", "Mo 0.00 3.81 0.00", "S 1.65 2.85 1.51", "S 1.66 2.89 -1.55", "Mo 3.30 3.82 0.00", "S 4.95 2.86 1.52", "S 4.96 2.86 -1.51", "Mo -3.30 -1.90 0.00", "S -1.64 -2.85 1.51", "S -1.67 -2.88 -1.55", "Mo 1.66 -4.77 0.00", "Mo 0.00 -1.98 -0.05", "S 1.64 -2.85 1.51", "S 1.67 -2.88 -1.55", "S -3.29 0.00 1.51", "S -3.33 -0.01 -1.55"], "landing_from_below": ["In 1.53 0.91 -3.64", "Mo 3.29 -1.92 -0.02", "Mo 1.73 0.96 -0.09", "S 3.27 -0.01 1.48", "S 3.36 -0.03 -1.57", "Mo 4.97 0.95 -0.01", "Mo -1.74 0.98 -0.09", "S -0.02 0.00 -1.45", "S -1.65 2.82 1.49", "S -1.67 2.90 -1.56", "Mo -0.02 3.82 -0.01", "S 1.63 2.81 1.47", "S 1.65 2.91 -1.56", "Mo 3.31 3.81 -0.01", "S 4.95 2.85 1.51", "S 4.97 2.87 -1.52", "Mo -3.29 -1.90 -0.01", "S -1.63 -2.81 1.50", "S -1.66 -2.88 -1.55", "Mo 1.66 -4.77 0.00", "Mo 0.01 -1.96 -0.06", "S 1.63 -2.82 1.50", "S 1.66 -2.89 -1.56", "S -3.27 0.00 1.50", "S -3.35 -0.01 -1.56"], "top_of_the_path": ["In 1.27 0.73 -2.46", "Mo 3.39 -1.99 -0.08", "Mo 2.79 1.61 -0.41", "S 3.36 0.00 1.33", "S 3.83 -0.24 -1.68", "Mo 5.25 0.75 0.01", "Mo -1.93 0.88 -0.31", "S -0.78 -0.45 -1.99", "S -1.58 2.70 1.35", "S -1.65 2.91 -1.64", "Mo -0.03 3.94 -0.06", "S 1.68 2.92 1.34", "S 1.70 3.44 -1.67", "Mo 3.28 4.17 0.02", "S 4.88 2.81 1.46", "S 4.75 2.75 -1.49", "Mo -3.41 -1.97 -0.06", "S -1.70 -2.82 1.42", "S -1.87 -3.10 -1.64", "Mo 1.64 -4.73 -0.02", "Mo -0.19 -2.10 -0.30", "S 1.54 -2.73 1.35", "S 1.69 -2.90 -1.64", "S -3.30 -0.06 1.42", "S -3.63 -0.09 -1.64"]}, "run_times": ["relaxation with r²SCAN+rVV10 in our DFT code (3 atoms): 6 s on 8 vCPUs (AMD EPYC).", "starting structures, relaxed by the learned potential PET-MAD-S 1.6 (80 atoms): 50 s on 4 vCPUs (AMD EPYC).", "r²SCAN+rVV10 relaxations in our DFT code, with searches for lower electronic states, 23 runs (80 to 81 atoms): 116 to 433 s each on 16 vCPUs (AMD EPYC).", "a search for resting places and paths, by the learned potential PET-MAD-S 1.6 (81 atoms): 721 s on 8 vCPUs (AMD EPYC).", "r²SCAN+rVV10 climbing elastic band in our DFT code, with a search for lower electronic states at its top, 4 runs (81 atoms): 1,541 to 2,935 s each on 16 vCPUs (AMD EPYC).", "single points in our DFT code, with searches for lower electronic states, by r²SCAN+rVV10, rev-vdW-DF2, RPBE, 6 runs (1 to 81 atoms): 237 to 1,382 s each on 16 vCPUs (AMD EPYC, AMD EPYC 9755).", "HSE06+rVV10 single point in our DFT code, started from r²SCAN+rVV10's, with searches for lower electronic states, 4 runs (80 to 81 atoms): 38 to 89 s each on one H200.", "single points in our DFT code, with searches for lower electronic states, by r²SCAN+rVV10 (80 atoms): 215 s on 16 vCPUs (AMD EPYC).", "HSE06+rVV10 single point in our DFT code, started from r²SCAN+rVV10's, with searches for lower electronic states (1 atoms): 30 s on one H100.", "r²SCAN+rVV10 relaxation of the solid metal in our DFT code (1 atoms): 17 s on 8 vCPUs (AMD EPYC)."]}